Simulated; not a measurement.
{"formula": "LiNp5S8", "space_group": "P1", "property": "band gap", "method": {"name": "HSE06, without phonons or spin–orbit coupling", "program": "dft", "known_error": "We have no test on such magnets, and in our tests on four magnetic dioxides of actinides HSE06 missed the measured gap by 0.3 eV on average."}, "notes": ["The least direct gap is taken within one spin.", "HSE06's band edges were sought on its k-mesh, at points where the ground state's bands lie at or near their edges, and where its own levels pointed to a narrower gap. So a place that symmetry doesn't fix is usually taken from those bands, and is only rough.", "Spin–orbit coupling, which is left out, splits a partly filled f shell, and may change this gap markedly.", "Coordinates of k are in the reciprocal axes of the conventional cell.", "The remaining notes are on the crystal's structure and ground state.", "A partly filled 5f shell has several states in r²SCAN, and a calculation can end in one that is up to 0.1 eV per atom above the lowest, with another gap and another ranking of the magnetic orders. An order of the 5f electrons can distort a crystal far more here than it really does: in our tests it strained a cubic one by 3.5%.", "The ground state's moments on neptunium are the spins alone, without the orbital moments that spin–orbit coupling brings. The real moments on neptunium, and their order, may be quite different, or they may vanish.", "r²SCAN puts the filled 5f levels of neptunium too high and the empty ones too low, so the real gap may be much wider than r²SCAN's.", "r²SCAN can choose the wrong magnetic order, or give one to a crystal that really has none."], "caution": "The crystal's structure or ground state is in some doubt; see the notes after the results.", "structure": {"cell": {"a": 7.328, "b": 7.336, "c": 7.342, "alpha": 109.7, "beta": 108.71, "gamma": 109.55}, "sites": [["Li", "1a", 0, 0, 0], ["Np", "1a", 0.1568, 0.8814, 0.5304], ["Np", "1a", 0.2854, 0.5058, 0.7849], ["Np", "1a", 0.5369, 0.6192, 0.412], ["Np", "1a", 0.6597, 0.1234, 0.2743], ["Np", "1a", 0.7938, 0.3873, 0.9174], ["S", "1a", 0.0631, 0.3987, 0.3089], ["S", "1a", 0.2755, 0.7485, 0.1691], ["S", "1a", 0.4143, 0.2593, 0.0108], ["S", "1a", 0.4311, 0.2654, 0.528], ["S", "1a", 0.5511, 0.9041, 0.8], ["S", "1a", 0.7668, 0.761, 0.1551], ["S", "1a", 0.9109, 0.1114, 0.6513], ["S", "1a", 0.925, 0.6177, 0.6714]], "relaxed_in": "r²SCAN", "starting_structure": "a calculated one from the Alexandria database"}, "values": {"band_gap_eV": 1.7, "gap_type": "indirect, but nearly direct", "valence_top_at": "near k = (0.13, 0.04, −0.04)", "conduction_bottom_at": "Γ", "least_direct_gap_eV": 1.72, "least_direct_gap_at": "Γ", "band_gap_with_spin_orbit_eV": null}, "ground_state": {"method": "r²SCAN", "program": "dft", "energy_above_hull_meV_per_atom": 23, "band_gap_eV": 0.89, "band_gap_with_spin_orbit_eV": 0.67, "magnetic_order": "ferromagnetic", "kind_of_order_is_decided_in_this_method": false}, "notes_on_the_results": {"notes": ["At their nearest, the two edges' k-points lie 0.14 Å⁻¹ apart.", "Both edges belong to the majority spin.", "HSE06 with spin–orbit coupling isn't set up here for magnets. The change that the coupling makes in r²SCAN would leave a gap of 1.49 eV, but what it does to this partly filled shell there needn't hold in HSE06.", "The remaining notes are on the crystal's structure and ground state.", "The crystal's relaxation began in space group I-4 with 14 atoms in the primitive cell, and didn't keep that symmetry.", "The magnetic order is undecided, since an order that lay near or below parallel spins in rougher runs has no final run on this structure."]}, "run_times": {"this_property": ["HSE06 single point with band energies, 2 runs (14 atoms, 3×3×3 k-mesh, bands at 9 k-points, spin-polarised): 25 to 37 min each on 16 vCPUs (Intel Xeon).", "PBEsol+U single point, 2 runs (14 atoms, 8 k-points, spin-polarised): 18 s to 1.9 min each on 4 vCPUs.", "PBEsol+U search for the lowest filling of the orbitals (14 atoms, 8 k-points, spin-polarised, light settings): 4.2 min on 4 vCPUs (Intel Xeon).", "Together these used 17 vCPU-hours."]}}